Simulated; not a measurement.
{"formula": "C16H13Br2NO", "space_group": "P2_1/m", "property": "electric field gradients and quadrupole couplings", "method": {"name": "r²SCAN+rVV10", "program": "dft", "known_error": "In our tests on 74 crystals, 83 quadrupole couplings of various elements lay typically 10% from the measured ones, and within 25% four times in five, though small ones can be far off."}, "notes": ["The gradients are for atoms at rest. Vzz is the tensor's principal value of largest size. A coupling is the size of eQVzz/h, for the isotope's tabulated quadrupole moment Q (Stone, IAEA, INDC(NDS)-0833, 2021). A site's number counts its element's sites in the structure's order.", "Our tests had no ²H, and no ¹⁴N in a molecule. Where water or a CH₃, NH₃ or NH₄ group turns, a measured coupling is an average, and can be far smaller.", "The remaining notes are on the crystal's structure and ground state.", "In a crystal of molecules, the gap in r²SCAN+rVV10 was typically 35 to 45% narrower than by G₀W₀ in our tests."], "caution": "Some of these results are doubtful; see the notes after them.", "structure": {"cell": {"a": 8.54, "b": 6.772, "c": 12.288, "beta": 107.66}, "sites": [["C", "2e", 0.0155, 0.25, 0.3857], ["C", "2e", 0.1022, 0.25, 0.574], ["C", "2e", 0.1055, 0.25, 0.6878], ["C", "2e", 0.2027, 0.25, 0.4155], ["C", "2e", 0.247, 0.25, 0.5436], ["C", "2e", 0.2586, 0.25, 0.7709], ["C", "2e", 0.398, 0.25, 0.6259], ["C", "2e", 0.4029, 0.25, 0.7403], ["C", "2e", 0.6185, 0.25, 0.1477], ["C", "2e", 0.6719, 0.25, 0.0523], ["C", "2e", 0.7276, 0.25, 0.2589], ["C", "2e", 0.8396, 0.25, 0.0669], ["C", "2e", 0.8993, 0.25, 0.2721], ["C", "2e", 0.9522, 0.25, 0.1744], ["C", "4f", 0.2707, 0.0621, 0.3759], ["H", "2e", 0.0817, 0.25, 0.183], ["H", "2e", 0.2648, 0.25, 0.8605], ["H", "2e", 0.5108, 0.25, 0.6029], ["H", "2e", 0.5218, 0.25, 0.8048], ["H", "2e", 0.5832, 0.25, 0.9684], ["H", "2e", 0.7707, 0.25, 0.4181], ["H", "2e", 0.9929, 0.25, 0.7112], ["H", "4f", 0.2281, 0.0423, 0.2836], ["H", "4f", 0.2357, 0.5676, 0.4159], ["H", "4f", 0.4045, 0.0724, 0.4017], ["O", "2e", 0.6702, 0.25, 0.3477], ["N", "2e", 0.9646, 0.25, 0.4762], ["Br", "2e", 0.3891, 0.25, 0.1242], ["Br", "2e", 0.9132, 0.25, 0.9356]], "relaxed_in": "r²SCAN+rVV10", "starting_structure": "a measured one from the Crystallography Open Database"}, "values": {"sites": {"C1": {"Vzz_1e21_V_per_m2": 3.33, "asymmetry": 0.2}, "C2": {"Vzz_1e21_V_per_m2": -2.72, "asymmetry": 0.37}, "C3": {"Vzz_1e21_V_per_m2": 2.36, "asymmetry": 0.24}, "C4": {"Vzz_1e21_V_per_m2": -0.59, "asymmetry": 0.95}, "C5": {"Vzz_1e21_V_per_m2": 2.51, "asymmetry": 0.45}, "C6": {"Vzz_1e21_V_per_m2": 2.8, "asymmetry": 0.07}, "C7": {"Vzz_1e21_V_per_m2": 2.69, "asymmetry": 0.12}, "C8": {"Vzz_1e21_V_per_m2": 2.71, "asymmetry": 0.12}, "C9": {"Vzz_1e21_V_per_m2": 3.14, "asymmetry": 0.75}, "C10": {"Vzz_1e21_V_per_m2": 2.48, "asymmetry": 0.19}, "C11": {"Vzz_1e21_V_per_m2": -2.66, "asymmetry": 0.33}, "C12": {"Vzz_1e21_V_per_m2": 3.14, "asymmetry": 0.92}, "C13": {"Vzz_1e21_V_per_m2": 1.17, "asymmetry": 0.59}, "C14": {"Vzz_1e21_V_per_m2": 2.45, "asymmetry": 0.13}, "C15": {"Vzz_1e21_V_per_m2": 1.23, "asymmetry": 0.12}, "H1": {"Vzz_1e21_V_per_m2": 2.95, "asymmetry": 0.07, "isotope": "2H", "quadrupole_coupling_size_MHz": 0.204, "highest_NQR_line_MHz": 0.157}, "H2": {"Vzz_1e21_V_per_m2": 2.84, "asymmetry": 0.07, "isotope": "2H", "quadrupole_coupling_size_MHz": 0.196, "highest_NQR_line_MHz": 0.151}, "H3": {"Vzz_1e21_V_per_m2": 2.92, "asymmetry": 0.06, "isotope": "2H", "quadrupole_coupling_size_MHz": 0.202, "highest_NQR_line_MHz": 0.154}, "H4": {"Vzz_1e21_V_per_m2": 2.94, "asymmetry": 0.09, "isotope": "2H", "quadrupole_coupling_size_MHz": 0.203, "highest_NQR_line_MHz": 0.157}, "H5": {"Vzz_1e21_V_per_m2": 2.95, "asymmetry": 0.08, "isotope": "2H", "quadrupole_coupling_size_MHz": 0.204, "highest_NQR_line_MHz": 0.157}, "H6": {"Vzz_1e21_V_per_m2": 2.11, "asymmetry": 0.29, "isotope": "2H", "quadrupole_coupling_size_MHz": 0.146, "highest_NQR_line_MHz": 0.12}, "H7": {"Vzz_1e21_V_per_m2": 2.93, "asymmetry": 0.07, "isotope": "2H", "quadrupole_coupling_size_MHz": 0.202, "highest_NQR_line_MHz": 0.155}, "H8": {"Vzz_1e21_V_per_m2": 2.81, "asymmetry": 0.05, "isotope": "2H", "quadrupole_coupling_size_MHz": 0.195, "highest_NQR_line_MHz": 0.148}, "H9": {"Vzz_1e21_V_per_m2": 2.8, "asymmetry": 0.03, "isotope": "2H", "quadrupole_coupling_size_MHz": 0.193, "highest_NQR_line_MHz": 0.147}, "H10": {"Vzz_1e21_V_per_m2": 2.76, "asymmetry": 0.05, "isotope": "2H", "quadrupole_coupling_size_MHz": 0.19, "highest_NQR_line_MHz": 0.145}, "O": {"Vzz_1e21_V_per_m2": 13.6, "asymmetry": 0.37, "isotope": "17O", "quadrupole_coupling_size_MHz": 8.41, "highest_NQR_line_MHz": 2.46}, "N": {"Vzz_1e21_V_per_m2": -7.26, "asymmetry": 0.0, "isotope": "14N", "quadrupole_coupling_size_MHz": 3.59, "highest_NQR_line_MHz": 2.69}, "Br1": {"Vzz_1e21_V_per_m2": 76.6, "asymmetry": 0.12, "Vzz_axis": "towards a neighbouring C", "isotope": "79Br", "quadrupole_coupling_size_MHz": 571, "highest_NQR_line_MHz": 286}, "Br2": {"Vzz_1e21_V_per_m2": 75.4, "asymmetry": 0.03, "Vzz_axis": "towards a neighbouring C", "isotope": "79Br", "quadrupole_coupling_size_MHz": 563, "highest_NQR_line_MHz": 282}}}, "ground_state": {"method": "r²SCAN+rVV10", "program": "dft", "energy_above_hull_meV_per_atom": 232, "magnetic_order": "none"}, "notes_on_the_results": {"notes": ["By Löwdin's projections, Br1's p orbital along the axis of Vzz holds 1.19 electrons, and the two across it 1.94 each on average; Br2's p orbital along the axis of Vzz holds 1.20 electrons, and the two across it 1.95 each on average. These counts move charge from anions to cations, so they compare only between sites with like neighbours, and to about 0.03 electron. In our tests such counts followed large changes of a gradient, but not always those of about 10%.", "Where the asymmetry is near 1, Vzz's sign and axis say little."]}, "run_times": {"this_property": ["r²SCAN+rVV10 single point with electric field gradients (66 atoms, 72 k-points): 29 s on 16 vCPUs (Intel Xeon).", "r²SCAN+rVV10 single point (66 atoms, 72 k-points): 27 s on 16 vCPUs (AMD EPYC).", "Together these used 15 vCPU-minutes."]}}